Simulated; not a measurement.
{"formula": "Pu6VO12", "space_group": "P-1", "property": "electric field gradients and quadrupole couplings", "method": {"name": "r²SCAN+U (U = 1 eV on Pu and 1 eV on V)", "program": "dft", "known_error": "In our tests on 74 crystals, none a known magnet or with a U, 83 quadrupole couplings lay typically 10% from the measured ones, but small ones can be far off, and in four salts with nearly degenerate d orbitals Fe's Mössbauer splittings were mostly 1.6 to 3 times too large."}, "notes": ["The gradients are for atoms at rest. Vzz is the tensor's principal value of largest size. A coupling is the size of eQVzz/h, for the isotope's tabulated quadrupole moment Q (Stone, IAEA, INDC(NDS)-0833, 2021). A site's number counts its element's sites in the structure's order.", "Spin–orbit coupling is left out, which can move the gradients at and beside Pu. In our tests it moved some heavy elements' by next to nothing, and Bi's in Bi₂Se₃ by over half.", "The gradients are those of the magnetic state, whose order, uneven filling of the orbitals or slight distortion can give a site a gradient or an asymmetry that the structure's symmetry forbids. Where it makes a site's atoms differ, the largest is given. An NQR line leaves out the hyperfine field of that order, which would split it.", "The remaining notes are on the crystal's structure and ground state.", "r²SCAN+U can choose the wrong magnetic order, or give one to a crystal that really has none."], "caution": "Some of these results are doubtful; see the notes after them.", "structure": {"cell": {"a": 6.523, "b": 6.565, "c": 6.604, "alpha": 99.37, "beta": 98.62, "gamma": 98.51}, "sites": [["Pu", "2i", 0.1374, 0.5984, 0.2892], ["Pu", "2i", 0.2876, 0.1344, 0.6], ["Pu", "2i", 0.3989, 0.7125, 0.8659], ["V", "1a", 0, 0, 0], ["O", "2i", 0.0491, 0.6969, 0.9407], ["O", "2i", 0.063, 0.942, 0.3146], ["O", "2i", 0.1763, 0.4372, 0.5876], ["O", "2i", 0.2989, 0.0625, 0.9409], ["O", "2i", 0.4109, 0.8264, 0.5575], ["O", "2i", 0.4489, 0.601, 0.1808]], "relaxed_in": "r²SCAN+U (U = 1 eV on Pu and 1 eV on V)", "starting_structure": "a calculated one from the Alexandria database"}, "values": {"sites": {"Pu1": {"Vzz_1e21_V_per_m2": null}, "Pu2": {"Vzz_1e21_V_per_m2": null}, "Pu3": {"Vzz_1e21_V_per_m2": null}, "V": {"Vzz_1e21_V_per_m2": -6.48, "asymmetry": 0.72, "Vzz_axis": "towards a neighbouring O", "isotope": "51V", "quadrupole_coupling_size_MHz": 8.15, "highest_NQR_line_MHz": 1.65}, "O1": {"Vzz_1e21_V_per_m2": 2.19, "asymmetry": 0.2, "isotope": "17O", "quadrupole_coupling_size_MHz": 1.35, "highest_NQR_line_MHz": 0.403}, "O2": {"Vzz_1e21_V_per_m2": 2.42, "asymmetry": 0.57, "isotope": "17O", "quadrupole_coupling_size_MHz": 1.5, "highest_NQR_line_MHz": 0.425}, "O3": {"Vzz_1e21_V_per_m2": 1.12, "asymmetry": 0.87, "isotope": "17O", "quadrupole_coupling_size_MHz": 0.692, "highest_NQR_line_MHz": 0.187}, "O4": {"Vzz_1e21_V_per_m2": 2.23, "asymmetry": 0.85, "isotope": "17O", "quadrupole_coupling_size_MHz": 1.38, "highest_NQR_line_MHz": 0.373}, "O5": {"Vzz_1e21_V_per_m2": 0.96, "asymmetry": 0.59, "isotope": "17O", "quadrupole_coupling_size_MHz": 0.597, "highest_NQR_line_MHz": 0.169}, "O6": {"Vzz_1e21_V_per_m2": -1.5, "asymmetry": 0.64, "isotope": "17O", "quadrupole_coupling_size_MHz": 0.931, "highest_NQR_line_MHz": 0.262}}}, "ground_state": {"method": "r²SCAN+U", "program": "dft", "energy_above_hull_meV_per_atom": 47, "magnetic_order": "ferromagnetic", "kind_of_order_is_decided_in_this_method": false}, "notes_on_the_results": {"notes": ["In 10²¹ V/m², Vzz comes out as −27.5 (asymmetry 0.77) at Pu1, +35.2 (asymmetry 0.94) at Pu2 and −27.4 (asymmetry 0.91) at Pu3. That isn't given as a value, since the f shell may be partly filled, and this calculation can't be relied on for which of its orbitals are filled.", "By Löwdin's projections, V's d orbitals hold 3.21 electrons, and dxy + dx²−y² − (dxz + dyz)/2 − dz² is −0.60, with z along the axis of Vzz. These counts move charge from anions to cations, so they compare only between sites with like neighbours, and to about 0.03 electron. A positive imbalance makes Vzz more positive, but uneven p orbitals, which aren't counted, often outweigh it.", "At O1, O2, O3, O4, O5 and O6, a coarser mesh of k-points may change the gradient by up to a quarter, or by 0.04 × 10²¹ V/m² where it is small.", "Where the asymmetry is near 1, Vzz's sign and axis say little.", "The remaining notes are on the crystal's structure and ground state.", "The crystal's relaxation began in space group R-3 with 19 atoms in the primitive cell, and didn't keep that symmetry.", "The ground state's moments on plutonium are the spins alone, without the orbital moments that spin–orbit coupling brings. The real moments on plutonium, and their order, may be quite different, or they may vanish.", "The magnetic order is undecided, since the lowest states are too close to rank with confidence.", "The electrons with a U may settle in several states, and this is the lowest that a search found in this cell. An order of f orbitals can distort a crystal far more here than it really does.", "The crystal comes out as a metal with its U, which suits insulators: a U favours moments, and an order of charges or orbitals that would open a gap can be missed."]}, "run_times": {"this_property": ["r²SCAN+U single point with electric field gradients, 2 runs (19 atoms, spin-polarised): 7.9 min (392 k-points) and 84 min (810 k-points) on 16 vCPUs (Intel Xeon).", "r²SCAN+U single point (19 atoms, 384 k-points, spin-polarised): 8.2 min on 16 vCPUs (Intel Xeon).", "Together these used 27 vCPU-hours."]}}